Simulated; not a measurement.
{"formula": "Li4P4O8N4H4·4H2O", "space_group": "P-1", "property": "dielectric response", "method": {"name": "r²SCAN perturbation theory, at 0 K", "program": "dft"}, "notes": ["Harmonic stretches of bonds to H lie several per cent above the real ones.", "Any group that turns in the real crystal, and would add to the static permittivity, is held here in one orientation.", "The indices and the reflectance, at normal incidence, hold well below the gap and above the vibrations, and the polarisability is by Clausius and Mossotti's relation. A single permittivity is a mean over directions, and the single index and the reflectance follow from the mean electronic permittivity. The principal indices are listed lowest first, and the birefringence is their spread.", "Tensors have x along a and y in the plane of a and b, and a Born tensor is that of the atom at its site's listed position, with a row for each direction of the field. An element's sites are numbered in the structure's order.", "The listed frequencies are harmonic, at Γ and transverse, with each degenerate set given once. Stability away from Γ wasn't calculated.", "The remaining notes are on the crystal's structure and ground state.", "The gap in r²SCAN is typically 20 to 30% too narrow, by our tests."], "values": {"static_permittivity": 4.37, "electronic_permittivity": 2.38, "ionic_permittivity": 1.99, "refractive_index": 1.54, "principal_refractive_indices": [1.528, 1.547, 1.553], "birefringence": 0.025, "reflectance_below_the_gap": 0.046, "electronic_polarisability_Å3_per_formula_unit": 25.8, "static_permittivity_tensor": [[4.02, 0, -0.06], [0, 4.66, 0.03], [-0.06, 0.03, 4.41]], "electronic_permittivity_tensor": [[2.41, 0, 0.02], [0, 2.39, -0.02], [0.02, -0.02, 2.34]], "born_charges_e": [{"site": "Li1", "mean": 1.1, "tensor": [[1.05, 0.03, 0.01], [-0.04, 0.93, -0.05], [0.07, -0.12, 1.32]]}, {"site": "Li2", "mean": 1.05, "tensor": [[1.08, -0.01, -0.02], [0.07, 1.24, -0.01], [0.02, 0.02, 0.84]]}, {"site": "P1", "mean": 3.11, "tensor": [[2.92, 0.18, -0.12], [-0.17, 3.29, -0.02], [-0.01, 0.02, 3.13]]}, {"site": "P2", "mean": 3.19, "tensor": [[3.25, -0.09, -0.15], [0.12, 2.97, 0.07], [-0.01, -0.13, 3.34]]}, {"site": "O1", "mean": -1.08, "tensor": [[-1.1, 0.07, -0.14], [0.02, -1.11, 0.08], [-0.11, 0.04, -1.02]]}, {"site": "O2", "mean": -1.56, "tensor": [[-1.48, -0.46, -0.04], [-0.57, -2.18, -0.03], [-0.05, -0.05, -1.03]]}, {"site": "O3", "mean": -1.53, "tensor": [[-1.5, 0.19, -0.38], [0.22, -1.25, 0.38], [-0.61, 0.48, -1.86]]}, {"site": "O4", "mean": -1.47, "tensor": [[-1.97, 0.12, -0.23], [0.27, -1.23, 0.11], [-0.24, 0.1, -1.22]]}, {"site": "O5", "mean": -1.12, "tensor": [[-1.04, 0.01, 0.03], [-0.06, -1.4, -0.03], [0.06, -0.13, -0.9]]}, {"site": "O6", "mean": -1.62, "tensor": [[-1.9, 0.43, 0.25], [0.4, -1.62, -0.21], [0.36, -0.16, -1.36]]}, {"site": "N1", "mean": -1.61, "tensor": [[-1.47, -0.27, 0.17], [-0.2, -1.48, 0.55], [0.1, 0.64, -1.9]]}, {"site": "N2", "mean": -1.58, "tensor": [[-1.37, -0.07, 0.08], [-0.12, -1.61, -0.61], [0.07, -0.67, -1.76]]}, {"site": "H1", "mean": 0.58, "tensor": [[0.81, -0.3, 0.04], [-0.29, 0.55, 0.05], [0.02, 0.06, 0.36]]}, {"site": "H2", "mean": 0.42, "tensor": [[0.75, -0.06, 0.26], [-0.08, 0.22, 0.04], [0.19, 0.05, 0.28]]}, {"site": "H3", "mean": 0.39, "tensor": [[0.67, 0.12, 0.1], [0.11, 0.27, -0.04], [0.07, -0.04, 0.24]]}, {"site": "H4", "mean": 0.57, "tensor": [[0.34, -0.09, 0.19], [-0.07, 0.62, -0.33], [0.13, -0.29, 0.74]]}, {"site": "H5", "mean": 0.62, "tensor": [[0.23, -0.12, -0.02], [0.02, 1.25, -0.02], [-0.04, 0.12, 0.38]]}, {"site": "H6", "mean": 0.56, "tensor": [[0.71, 0.35, -0.01], [0.36, 0.54, 0.05], [-0.02, 0.05, 0.42]]}], "infrared_active_frequencies_cm-1": [92, 108, 143, 163, 172, 196, 223, 233, 253, 262, 291, 322, 328, 365, 372, 401, 438, 454, 485, 489, 495, 517, 527, 557, 570, 575, 598, 646, 661, 706, 745, 793, 820, 830, 867, 964, 993, 1062, 1081, 1175, 1200, 1322, 1378, 1650, 1685, 3337, 3371, 3428, 3455, 3501, 3545], "permittivity_that_each_adds": [0.01, 0.03, 0.03, 0.06, 0.05, 0.08, 0.1, 0.02, 0.05, 0.02, 0.0, 0.03, 0.02, 0.07, 0.02, 0.09, 0.0, 0.16, 0.02, 0.14, 0.1, 0.02, 0.03, 0.07, 0.03, 0.06, 0.07, 0.04, 0.05, 0.06, 0.02, 0.08, 0.03, 0.01, 0.01, 0.06, 0.05, 0.02, 0.02, 0.03, 0.06, 0.02, 0.01, 0.0, 0.0, 0.01, 0.01, 0.01, 0.0, 0.01, 0.0], "other_optical_frequencies_cm-1": [79, 90, 115, 121, 135, 140, 150, 176, 195, 215, 227, 246, 259, 309, 324, 341, 349, 382, 410, 442, 469, 472, 480, 488, 518, 527, 548, 573, 601, 613, 658, 686, 707, 764, 806, 835, 861, 871, 913, 993, 1058, 1110, 1191, 1208, 1312, 1390, 1661, 1687, 3338, 3370, 3427, 3454, 3502, 3545], "highest_polar_longitudinal_frequency_cm-1": 3560}, "structure": {"cell": {"a": 4.86, "b": 8.482, "c": 8.788, "alpha": 101.76, "beta": 102.57, "gamma": 94.29}, "sites": [["Li", "2i", 0.1332, 0.1385, 0.501], ["Li", "2i", 0.1904, 0.4307, 0.0739], ["P", "2i", 0.3957, 0.7732, 0.0052], ["P", "2i", 0.4771, 0.9254, 0.7275], ["O", "2i", 0.1357, 0.334, 0.6641], ["O", "2i", 0.2108, 0.6174, 0.9874], ["O", "2i", 0.2469, 0.9707, 0.6056], ["O", "2i", 0.2886, 0.2317, 0.9572], ["O", "2i", 0.3334, 0.4894, 0.3058], ["O", "2i", 0.3161, 0.1795, 0.3363], ["N", "2i", 0.2979, 0.8329, 0.8335], ["N", "2i", 0.3188, 0.9112, 0.1499], ["H", "2i", 0.0268, 0.6047, 0.3354], ["H", "2i", 0.0832, 0.8253, 0.7908], ["H", "2i", 0.1076, 0.9045, 0.1467], ["H", "2i", 0.1773, 0.3035, 0.7676], ["H", "2i", 0.351, 0.384, 0.3354], ["H", "2i", 0.4744, 0.4531, 0.6682]], "relaxed_in": "r²SCAN", "starting_structure": "a calculated one from the Materials Project"}, "ground_state": {"method": "r²SCAN", "program": "dft", "energy_above_hull_meV_per_atom": 64, "magnetic_order": "none"}, "notes_on_the_results": {"notes": ["Of the 1.99 that the ions add to the mean permittivity, 0.16 comes from the vibration at 454 cm⁻¹ (kinetic energy 46% Li, 29% O and 13% P). The polar vibrations' mean frequency, weighted by what each adds and taken over inverse squares, is 361 cm⁻¹. That leaves out those under 163 cm⁻¹, which together add only 0.08.", "The lowest optical vibration's kinetic energy is 82% O, and the highest one's 94% H.", "The structure's symmetry forbids piezoelectricity."], "on_the_method": {"known_error": "In our tests against measurements, in r²SCAN, electronic permittivities of main-group and closed-shell compounds were typically 4% too high (65 crystals), and static ones under 20 were 4% off (85, mostly measured at room temperature), but no tested crystal was molecular or hydrogen-bonded."}}, "run_times": {"this_property": ["r²SCAN DFPT Γ-point phonons, permittivity and Born charges with their ground state (36 atoms, 36 k-points, further k-points of its own for the field's response): 55 s on 16 vCPUs (AMD EPYC)."]}}